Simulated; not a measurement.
{"formula": "Mg2Pd2Ga3", "space_group": "C2/m", "property": "plasma frequency and Fermi velocity", "method": {"name": "r²SCAN", "program": "The DFT code and BoltzTraP2 26.3.1", "known_error": "In our tests on 28 metals, its plasma frequencies missed the measured ones by 13% in the median and were mostly too high, most of all in the magnets Fe and FeSn, at 1.7 and 2.6 times the measured."}, "notes": ["BoltzTraP2 interpolated the bands from 1357 irreducible k-points. The sums over the Fermi surface are at 300 K, without spin–orbit coupling. The plasma frequency is Drude's, unscreened. All electrons are taken to have one mean free path λ, which isn't calculated. Correlations that make electrons heavier are left out."], "values": {"plasma_frequency_eV": 5.37, "rms_fermi_velocity_1e5_m_per_s": 8.5, "resistivity_times_mean_free_path_1e-16_ohm_m2": 15.7, "lowest_plasma_frequency_eV": 4.01, "highest_plasma_frequency_eV": 6.75, "resistivity_times_mean_free_path_along_best_axis_1e-16_ohm_m2": 11.0, "resistivity_times_mean_free_path_along_worst_axis_1e-16_ohm_m2": 23.8}, "structure": {"cell": {"a": 9.308, "b": 4.095, "c": 6.669, "beta": 110.9}, "sites": [["Mg", "4i", 0.3441, 0, 0.2103], ["Pd", "4i", 0.369, 0, 0.7973], ["Ga", "2a", 0, 0, 0], ["Ga", "4i", 0.1304, 0, 0.4559]], "relaxed_in": "r²SCAN", "starting_structure": "a calculated one from the Alexandria database"}, "ground_state": {"method": "r²SCAN", "program": "dft", "energy_above_hull_meV_per_atom": 0, "magnetic_order": "none"}, "notes_on_the_results": {"notes": ["The plasma frequency is 6.75 eV along b, 4.98 at 13° from the normal to the ab plane and 4.01 at 13° from a, with a root mean square of 5.37. On their own k-mesh, these sums have 0.26 states per eV and atom at the Fermi level.", "The resistivity times λ is 11.0 × 10⁻¹⁶ Ω m² along b, 17.3 at 16° from the normal to the ab plane and 23.8 at 16° from a, with a harmonic mean of 15.7."]}, "run_times": {"this_property": ["r²SCAN single point with band energies, 5 runs (7 atoms, 400 k-points): from 9 s (bands at 205 k-points) to 17 s (bands at 1,357 k-points) on 16 vCPUs (AMD EPYC), summing to 61 s.", "BoltzTraP2, band interpolation and Boltzmann transport, 3 runs (7 atoms, 4 bands): from 8 s (205 irreducible k-points) to 13 s (1,357 irreducible k-points) on 4 vCPUs (AMD EPYC), summing to 29 s.", "Together these used 18 vCPU-minutes."]}}